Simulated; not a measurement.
{"material": "amorphous Hf₇₆La₁₄Al₁₀ oxide", "nominal_atomic_percent": {"Al": 3.47, "Hf": 26.39, "La": 4.86, "O": 65.28}, "how_its_cells_were_made": "The learned potential PET-MAD-S 1.6 cooled 6 melts of about 98 atoms (starting temperature 4300 to 4500 K) at 94 to 99 K/ps, with its pressure corrected to DFT's, to 45% of their starting temperature, and then to 300 K in a few ps. VASP, in r²SCAN+rVV10 without spin, then relaxed each glass's atoms and volume at 0 K. Springs kept the hot anions from pairing. So fast a quench leaves more disorder than a real glass has, and the composition may really crystallise or unmix.", "cell": "Number 4 of 6. One cell's values scatter about the glass's.", "atoms_in_the_cell": {"Al": 3, "Hf": 26, "La": 5, "O": 64}, "structure": {"method": "A learned potential's quench, last relaxed in r²SCAN+rVV10 by our DFT code.", "cubic_cell_side_angstrom": 10.798, "positions_angstrom": {"Al": [[9.78, 6.11, 3.49], [4.79, 7.53, 5.65], [8.41, 3.93, 2.82]], "Hf": [[7.0, 2.74, 0.14], [7.06, 8.48, 3.02], [10.69, 0.67, 7.64], [2.61, 10.22, 8.65], [1.65, 4.02, 7.4], [9.12, 3.56, 8.19], [10.65, 5.27, 0.24], [8.28, 10.71, 1.18], [5.97, 5.05, 8.65], [7.34, 6.05, 5.58], [8.56, 0.78, 4.61], [6.55, 3.05, 6.02], [1.68, 6.65, 4.84], [10.25, 3.4, 5.3], [10.78, 9.26, 2.78], [7.67, 10.67, 8.34], [2.57, 8.02, 0.5], [9.26, 8.63, 5.98], [4.98, 7.93, 8.51], [4.73, 1.89, 8.51], [5.26, 10.46, 0.05], [7.91, 7.75, 0.04], [1.97, 3.82, 3.13], [5.43, 10.68, 5.83], [3.46, 9.35, 3.22], [1.79, 0.86, 4.96]], "La": [[0.85, 7.25, 8.24], [3.07, 4.38, 10.49], [4.83, 1.72, 2.87], [0.3, 1.72, 0.42], [5.13, 5.57, 2.7]], "O": [[7.69, 10.29, 6.09], [6.05, 4.39, 4.67], [4.1, 8.83, 10.23], [5.36, 8.86, 6.6], [5.42, 6.38, 6.92], [10.25, 0.12, 1.76], [0.31, 7.28, 3.28], [2.97, 5.41, 3.85], [8.65, 4.87, 4.37], [7.61, 4.09, 9.53], [5.45, 9.5, 3.95], [6.39, 1.15, 9.65], [5.99, 7.08, 4.4], [3.79, 0.46, 4.7], [1.48, 8.84, 9.78], [1.74, 9.21, 1.76], [3.71, 0.7, 9.91], [9.59, 9.74, 7.68], [1.58, 10.71, 6.86], [3.09, 8.36, 7.85], [6.31, 1.26, 7.2], [3.91, 7.7, 2.09], [1.64, 6.29, 0.48], [0.22, 7.7, 6.01], [4.27, 6.04, 9.38], [3.74, 3.71, 2.01], [8.52, 2.56, 6.11], [6.61, 9.27, 1.08], [8.9, 1.48, 8.5], [2.91, 2.99, 8.53], [8.1, 7.33, 6.85], [1.06, 3.83, 1.31], [8.73, 1.8, 0.52], [4.08, 10.61, 1.76], [6.9, 3.73, 1.93], [9.44, 5.16, 1.96], [2.08, 5.8, 6.57], [9.74, 9.85, 4.43], [8.98, 8.64, 1.8], [6.07, 9.59, 8.98], [1.19, 5.08, 9.07], [1.62, 3.09, 5.39], [7.48, 4.63, 7.11], [9.2, 2.5, 3.51], [6.32, 1.09, 1.25], [8.41, 9.75, 10.13], [1.57, 9.94, 4.04], [10.53, 1.23, 5.43], [7.72, 10.53, 3.12], [8.54, 7.38, 4.23], [5.15, 3.57, 7.38], [3.27, 7.9, 4.85], [6.44, 1.48, 4.65], [2.04, 1.82, 3.15], [9.6, 6.78, 10.27], [10.1, 3.68, 10.0], [0.15, 2.66, 7.54], [6.96, 6.88, 1.73], [0.35, 4.92, 4.08], [5.22, 3.5, 10.04], [6.7, 6.9, 9.46], [4.03, 0.37, 7.36], [10.19, 4.76, 6.82], [0.95, 0.58, 9.29]]}}, "density": {"method": "The volume that VASP's r²SCAN+rVV10 gave after the learned potential's quench.", "known_error": "It was 4% from the measured density (root mean square) in 45 oxide glasses and dense films.", "g_per_cm3": 8.49}, "thermal_conductivity": {"method": "Calculated by the harmonic theory of Allen and Feldman, in r²SCAN+rVV10 without spin, by our plane-wave PAW DFT code. That relaxed the cell's atoms again at its volume, to 0.003 eV/Å, and found its force constants by perturbation theory, at 500 eV and Γ. They were interpolated to 4×4×4 wavevectors, with the long-ranged forces of the Born charges. A mode's diffusivity sums its couplings to the others by the heat flux, and we gave that sum's delta function a Gaussian's standard deviation of 1.1 meV, which is four spacings of the lower half of the modes. The modes have Bose–Einstein statistics, and the structure is frozen at every temperature. Anharmonicity, the long free paths of sound waves, any electrons' heat and a film's interfaces are left out.", "known_error": "It usually reads low, and it failed its check on films. For about 55 bulk oxide glasses at room temperature, it gave a median 0.8 of the measured value, and 0.65 to 1.1 for eight in ten. About a quarter of those were measured as diffusivities, which we multiplied by our own heat capacities. For 19 oxide and nitride films the median was 0.8 too, but that range was 0.5 to 1.6, and it predicted the changes between one laboratory's films no better than assuming none. In–Zn and In–Ga–Zn oxides read 0.45 to 0.75, and no oxide of Hf or Zr could be checked. Other temperatures are nearly unchecked, and the cold values can be much lower still, as Si₃N₄'s was at 100 K.", "at_300_k_w_per_m_k": 0.808, "along_x_y_and_z_at_300_k_w_per_m_k": [0.795, 0.846, 0.785], "by_temperature_w_per_m_k": {"100 K": 0.395, "150 K": 0.548, "200 K": 0.664, "250 K": 0.748, "300 K": 0.808, "400 K": 0.883, "500 K": 0.925, "600 K": 0.95}}, "dielectric_response": {"method": "Perturbation theory in r²SCAN+rVV10 by our DFT code, on a shifted 2×2×2 mesh, with the ions' part from the harmonic modes at Γ. One soft mode can dominate that part in a cell.", "known_error": "These weren't themselves checked against measurements. In 356 oxide cells both constants were a median 2% above those of a method in VASP, whose static constant erred by about 25% against measured oxides. That one was 1.6 to 1.8 times too high for five of nine films with much La or Zr, and only 0.4 to 0.6 of the four highest measured constants, those of Nb₂O₅, SrTa₂O₆, LaLuO₃ and a bismuth borate.", "electronic_dielectric_constant": 4.21, "static_dielectric_constant": 18.5, "mean_born_charges_e": {"Al": 2.98, "Hf": 4.9, "La": 4.27, "O": -2.46}}, "run_times": ["r²SCAN+rVV10 relaxation, perturbation theory with a field and Allen–Feldman sums in our DFT code (98 atoms): 834 s on 16 vCPUs (AMD EPYC)."]}